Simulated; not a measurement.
{"formula": "AgZn3InS5", "space_group": "P1", "property": "spontaneous polarisation and its reversal", "method": {"name": "r²SCAN, by the Berry phase along a path from a relaxed non-polar structure, at 0 K", "program": "The DFT code, with our own scripts for that structure, the path, the branch and the barrier", "known_error": "The error of these figures isn't known, since our tests against measurement counted no such run."}, "notes": ["Of six far references that were found, DFT was given only the two that a learned potential, PET-OMat, chose after relaxing each itself. No value here is the potential's.", "References were sought only in the crystal's primitive cell. An antipolar order that needs a larger cell wasn't tried, and could lie far lower, even below the crystal.", "The search can miss a real ferroelectric, as in our tests it did NaNO₂, which reverses by turning its groups.", "The remaining notes are on the crystal's structure and ground state.", "r²SCAN puts Cu's and Ag's filled d levels too high, so such a compound's gap is typically 0.6 to 1.1 eV too narrow, and can close."], "caution": "Some of these results are doubtful; see the notes after them.", "structure": {"cell": {"a": 6.433, "b": 6.788, "c": 10.397, "alpha": 70.84, "beta": 89.95, "gamma": 89.91}, "sites": [["Ag", "1a", 0, 0, 0], ["Ag", "1a", 0.498, 0.5224, 0.6046], ["Zn", "1a", 0.0013, 0.1942, 0.5921], ["Zn", "1a", 0.4951, 0.9396, 0.7926], ["Zn", "1a", 0.4966, 0.3366, 0.0077], ["Zn", "1a", 0.496, 0.1272, 0.4069], ["Zn", "1a", 0.9893, 0.3921, 0.2111], ["Zn", "1a", 0.9945, 0.8012, 0.4052], ["In", "1a", 0.4966, 0.7371, 0.1987], ["In", "1a", 0.9962, 0.603, 0.803], ["S", "1a", 0.3585, 0.8151, 0.3969], ["S", "1a", 0.3602, 0.1768, 0.5982], ["S", "1a", 0.3605, 0.3867, 0.2072], ["S", "1a", 0.3802, 0.6019, 0.8181], ["S", "1a", 0.3932, 0.0177, 0.9891], ["S", "1a", 0.8579, 0.9498, 0.785], ["S", "1a", 0.8591, 0.3456, 0.0143], ["S", "1a", 0.8622, 0.1266, 0.4004], ["S", "1a", 0.8807, 0.7168, 0.2165], ["S", "1a", 0.8926, 0.5239, 0.596]], "relaxed_in": "r²SCAN", "starting_structure": "a calculated one from the Materials Project"}, "values": {"spontaneous_polarisation_μC_per_cm2": null, "switching_barrier_upper_bound_meV_per_atom": null, "polar_well_depth_upper_bound_meV_per_atom": null, "ideal_switching_field_upper_bound_MV_per_cm": null}, "ground_state": {"method": "r²SCAN", "program": "dft", "energy_above_hull_meV_per_atom": 15, "magnetic_order": "none"}, "notes_on_the_results": {"notes": ["This run failed a check, so its figures are only in these notes, as calculated, and aren't given as values. The route that was found is so long and so high that it says little of the crystal's own polarisation.", "The polarisation came out as 25.0 μC/cm², along [1 0.31 −0.1]. The polarisation is the change from the reference, a non-polar structure halfway to the reversed crystal, on the one branch that the Berry phase follows over 11 points of a path from there to the crystal, which are interpolated and not relaxed. It is the charge that this route carries, and one that moves other atoms, or turns whole molecules, can give another size or the opposite sign.", "Relaxed with its symmetry held, the reference has space group P-1, and came out 201 meV per atom above the crystal.", "With its own axes and origin, it has a = 6.589 Å, b = 7.111 Å, c = 10.515 Å, alpha = 70.58°, beta = 88.4° and gamma = 87.22°, with Ag at 1a (0, 0, 0), Ag at 1f (0.5, 0, 0.5), Zn at 1b (0, 0, 0.5), Zn at 1d (0.5, 0, 0), Zn at 2i (0.1329, 0.6134, 0.3876), Zn at 2i (0.3524, 0.4946, 0.7388), In at 2i (0.1431, 0.2772, 0.1898), S at 2i (0.2147, 0.7818, 0.7588), S at 2i (0.2203, 0.3645, 0.5889), S at 2i (0.245, 0.9456, 0.3657), S at 2i (0.2596, 0.23, 0.9689) and S at 2i (0.3008, 0.5745, 0.2019).", "From the reference to the crystal, the crystal's sites move along the polarisation by Ag1 −1.04, Ag2 −1.07, Zn1 +0.15, Zn2 +0.12, Zn3 −0.45, Zn4 +1.41, Zn5 +1.37, Zn6 −0.48, In1 +1.49, In2 +0.07, S1 −0.13, S2 +0.05, S3 −0.38, S4 +0.20, S5 +0.16, S6 +0.26, S7 −0.04, S8 −0.21, S9 −0.12 and S10 +0.21 Å, measured from the mean of the S atoms. The largest shift in any direction is 1.58 Å, of Zn.", "Barrier to reversal: at most 251 meV per atom, at 55% of the way from the crystal to the reference. The points between the two are interpolated and not relaxed, so the hump may be far smaller or absent on a better path, and another route could be easier. Without the hump, the barrier would be the reference's own height.", "Ideal switching field: at most 203 MV/cm, from the path's steepest slope of the energy against the polarisation, with the whole crystal turning over at once. Real crystals switch at far lower fields, by moving the walls between domains, if they don't break down first.", "The path has a gap at every point that was calculated, and the reference's is 1.85 eV.", "Another reference, in space group P-1, lies 215 meV per atom above the crystal. Its unrelaxed path's barrier is 334 meV per atom. By that route the polarisation would be 7.1 μC/cm² along [−0.06 −1 −0.53], since other atoms end in other places, and so more or less charge is carried across the crystal.", "The search found only far references, which take a large shear, or a shift of over 1.2 Å for some atom or 0.56 Å as a root mean square. A real crystal may well not switch by so long a route."]}, "run_times": {"this_property": ["The learned potential PET-OMat, screening of polarisation-switching paths (20 atoms, 6 paths): 42 s on 4 vCPUs (AMD EPYC).", "r²SCAN relaxation, 4 runs (20 atoms): from 10 s (24 k-points, 2 steps) to 25 s (24 k-points, 16 steps) on 16 vCPUs (AMD EPYC), summing to 66 s.", "r²SCAN single point, 2 runs (20 atoms): 15 s (90 k-points) and 22 s (112 k-points) on 16 vCPUs (AMD EPYC).", "r²SCAN single point with band energies, 4 runs (20 atoms): from 7 s (30 k-points, bands at 22 k-points) to 22 s (24 k-points, bands at 87 k-points) on 16 vCPUs (AMD EPYC), summing to 61 s.", "r²SCAN single point with Berry-phase polarisation, 21 runs (20 atoms, 100 k-points): 19 to 31 s each on 16 vCPUs (AMD EPYC), summing to 8.3 min.", "Together these used 3.0 vCPU-hours."]}}